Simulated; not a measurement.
{"formula": "ZnWO4", "space_group": "P2/c", "property": "core-level binding energy in X-ray photoemission", "of": {"line": "O 1s"}, "method": {"name": "HSE06 without the valence electrons' spin–orbit coupling, with a core electron taken out of one atom in a supercell of 48 atoms, and the valence electrons relaxed (ΔSCF)", "program": "dft", "known_error": "In our tests without moments, this calculation in HSE06 missed 25 measured lines of B to Ti by 0.45 eV on average, mostly on the low side."}, "notes": ["The hole leaves the supercell charged. The DFT code adds 0.53 eV for its periodic images, with the electrons' permittivity of 4.6 to 5.3 that it gives in r²SCAN.", "Counted from the valence band's top, an energy tells as much of that top as of the atom's charge, and a spectrum that is counted from the Fermi level would lie higher.", "The sites of O are numbered as the structure lists them, and a value without a site is the mean over its atoms.", "The energies are the calculation's own, with no measured line to set their scale. In the supercell, the DFT code's search for a lower state of the electrons was off. Satellites, vibrations and surfaces are left out.", "The remaining notes are on the crystal's structure and ground state.", "In a wide-gap oxide of Ti, V, Nb, Ta, Mo or W, the gap in r²SCAN is typically 0 to 15% below the measured edge of absorption, by our tests."], "caution": "The crystal's structure or ground state is in some doubt; see the notes after the results.", "values": {"binding_energy_from_the_valence_band_top_eV": 526.74, "binding_energy_from_the_valence_band_top_by_site_eV": {"O1": 526.82, "O2": 526.65}, "counted_from": "the valence band's top"}, "structure": {"cell": {"a": 4.675, "b": 5.725, "c": 4.912, "beta": 90.56}, "sites": [["Zn", "2e", 0, 0.1795, 0.25], ["W", "2f", 0.5, 0.683, 0.25], ["O", "4g", 0.2438, 0.124, 0.5969], ["O", "4g", 0.2832, 0.394, 0.0635]], "relaxed_in": "r²SCAN", "starting_structure": "a measured one from the Crystallography Open Database"}, "ground_state": {"method": "r²SCAN", "program": "dft", "energy_above_hull_meV_per_atom": 0, "magnetic_order": "none"}, "notes_on_the_results": {"notes": ["The same calculation in plain r²SCAN gives a mean of 528.21 eV. Part of that difference is the core's own, and alike in all of the element's crystals.", "The remaining notes are on the crystal's structure and ground state.", "Learned potentials relaxed some other structures of this formula and put them higher, and DFT didn't calculate them, so one may still be lower."]}, "run_times": {"this_property": ["HSE06 single point (12 atoms, 32 k-points): 10 s on 16 vCPUs (AMD EPYC).", "r²SCAN DFPT permittivity and Born charges with their ground state (12 atoms, 72 k-points, further k-points of its own for the field's response): 13 s on 4 vCPUs (Intel Xeon 6975P-C).", "pydefect, image-charge correction: 2 s on 4 vCPUs (AMD EPYC).", "HSE06 ΔSCF core-level binding energy from a ground state and a spin-polarised core-hole run, 2 runs (48 atoms, 2×2×2 k-mesh): 15 to 18 min each on 16 vCPUs (AMD EPYC).", "r²SCAN single point (12 atoms, 32 k-points): 4 s on 4 vCPUs (AMD EPYC).", "r²SCAN ΔSCF core-level binding energy from a ground state and a spin-polarised core-hole run, 2 runs (48 atoms, 2×2×2 k-mesh): 38 to 39 s each on 16 vCPUs (AMD EPYC).", "Together these used 9.2 vCPU-hours."]}}